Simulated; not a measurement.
{"formula": "Bi2ZnCrO6", "space_group": "Cm", "property": "refractive index and optical absorption", "method": {"name": "r²SCAN+U by independent particles, moved to HSE06's gap, without excitons, local fields, phonons or spin–orbit coupling", "program": "dft", "known_error": "We have no test on magnets, and in our tests on 54 other crystals with direct gaps over 1.2 eV, it missed the refractive index measured below the gap by 3% on average."}, "notes": ["The onsets share the error of HSE06's gap. In our tests on 44 magnetic insulators of 3d metals, HSE06 missed the measured gap, mostly an edge of absorption, by 0.7 eV on average, and was usually too wide.", "The remaining notes are on the crystal's structure and ground state.", "In our tests on oxides, the gap in r²SCAN with a U missed measured ones by 0.5 eV on average, and was about as often too wide as too narrow.", "r²SCAN+U can choose the wrong magnetic order, or give one to a crystal that really has none."], "caution": "Some of these results are doubtful; see the notes after them.", "structure": {"cell": {"a": 7.491, "b": 7.745, "c": 5.676, "beta": 128.7}, "sites": [["Bi", "4b", 0, 0.2286, 0], ["Zn", "2a", 0.4852, 0, 0.4655], ["Cr", "2a", 0.9248, 0, 0.3808], ["O", "2a", 0.0972, 0, 0.7745], ["O", "2a", 0.1541, 0, 0.321], ["O", "2a", 0.638, 0, 0.2645], ["O", "2a", 0.7406, 0, 0.8858], ["O", "4b", 0.3993, 0.2484, 0.307]], "relaxed_in": "r²SCAN+U (U = 1 eV on Cr)", "starting_structure": "a calculated one from the Alexandria database"}, "values": {"refractive_index_at_long_wavelengths": 2.37, "electronic_permittivity": 5.6, "refractive_index_at_589_nm": 2.5, "refractive_index_at_589_nm_by_polarisation": {"at 26° from c": 2.44, "along b": 2.46, "at 12° from a": 2.6}, "birefringence_at_long_wavelengths": 0.114, "birefringence_at_589_nm": 0.156, "abbe_number": null, "onset_of_direct_absorption_at_1_per_μm_eV": 2.39, "onset_above_band_gap_eV": 0.06, "onset_of_direct_absorption_at_10_per_μm_eV": 3.0, "direct_absorption_at_589_nm_per_μm": 0, "efficiency_of_an_ideal_solar_cell_0.5_μm_thick_by_direct_absorption_percent": 10.0}, "ground_state": {"method": "r²SCAN+U", "program": "dft", "energy_above_hull_meV_per_atom": 88, "magnetic_order": "antiferromagnetic"}, "notes_on_the_results": {"notes": ["Every transition is moved up by 1.35 eV, which makes the least direct gap 2.36 eV, as in HSE06. The band gap in HSE06 is 2.34 eV, and without phonons nothing is absorbed between the two.", "The transition across r²SCAN+U's least direct gap is weak: its Kane energy 2|p|²/m is 0.01 eV, as a mean over polarisations. The first transition at that point whose mean Kane energy is 1 eV or more lies 2.60 eV higher.", "Some polarisation reaches 1 per μm at 2.37 eV, and at 2.51 eV all of them do, a spread of 0.14 eV. The first polarisation lies along b and the last at 25° from c, 90° apart.", "Up to 9 eV, the mean ε₂, smoothed by 0.1 eV, has peaks of 0.58 at 2.5 eV, 1.5 at 3.3 eV and 8.2 at 8.1 eV.", "The mean index rises by 0.0481 from 656 to 486 nm, for an Abbe number of 31.2, which doesn't count, since the crystal absorbs at or near those wavelengths.", "Sunlight (AM1.5G) offers 8.4 mA/cm² above the band gap of 2.34 eV, of which a film 500 nm thick on a mirror, with no reflection at its front, absorbs 5.4. With only the radiative loss of a perfect absorber with that gap, a film's efficiency would be 10.0%. That is as uncertain as the absorption near the edge.", "The shift exceeds the gap that it corrects, so the strength of the absorption near the edge is uncertain. Where that absorption is strong, the index is uncertain too, even at long wavelengths. In a magnet one shift for all transitions is crude, and those within an ion's own shell, which colour many such crystals, are missing. If p, d or f levels of Bi form a band edge, spin–orbit coupling mixes them, which can brighten a weak or forbidden transition, though not one that parity forbids, and can shrink the spread between polarisations."]}, "run_times": {"this_property": ["HSE06 single point with band energies (20 atoms, 32 k-points, bands at 1 k-point, spin-polarised): 57 s on 16 vCPUs (AMD EPYC).", "r²SCAN+U single point with independent-particle optics (20 atoms, 150 k-points, 75-point k-mesh for the optics, 159 bands, k·p interpolation between the k-points, spin-polarised): 49 s on 16 vCPUs (AMD EPYC).", "r²SCAN+U single point with independent-particle optics (20 atoms, 150 k-points, 1 k-point for the optics, 36 empty bands, spin-polarised): 69 s on 16 vCPUs (AMD EPYC).", "Together these used 47 vCPU-minutes."]}}